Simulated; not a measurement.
{"formula": "ZnGaON", "space_group": "Pca2_1", "property": "infrared spectrum", "method": {"name": "r²SCAN, from the harmonic vibrations at Γ and the Born charges", "program": "dft", "known_error": "In our tests of r²SCAN on 200 measured infrared and Raman lines of 41 crystals, half of the frequencies were within 1.6% and nine in ten within 7%, soft ones worst, but no intensity was compared with a measurement."}, "notes": ["By symmetry, the optical modes are 12A2, seen in Raman spectra alone; and 11A1 + 11B1 + 11B2, seen in both Raman and infrared spectra.", "The lines are at their harmonic, transverse frequencies. Stability away from Γ wasn't calculated. Intensities are areas, averaged over directions and for a mole of the formula as it's written. A relative one has the largest as 100, and is null where symmetry forbids the line. Brackets give the direction of the field that is absorbed. Only the main shares of the kinetic energy are given. A line with no motion named may still stretch bonds.", "The remaining notes are on the crystal's structure and ground state.", "The gap of an oxide of Zn, Cd, In or tetravalent Sn in r²SCAN is often half the real one."], "structure": {"cell": {"a": 5.561, "b": 6.41, "c": 5.206}, "sites": [["Zn", "4a", 0.0792, 0.1336, 0], ["Ga", "4a", 0.0876, 0.6168, 0.0008], ["O", "4a", 0.0735, 0.1325, 0.3904], ["N", "4a", 0.0905, 0.6184, 0.3694]], "relaxed_in": "r²SCAN", "starting_structure": "a calculated one from the Open Quantum Materials Database"}, "values": {"infrared_active_lines": 33, "strongest_line_cm-1": 456, "its_intensity_km_per_mol": 692, "total_intensity_km_per_mol": 2737, "highest_polar_longitudinal_frequency_cm-1": 716, "lines": [{"frequency_cm-1": 110, "symmetry": "B1 (∥ a)", "relative_intensity": 0, "raman_active": true, "kinetic_energy": "Zn 59%, Ga 29%"}, {"frequency_cm-1": 114, "symmetry": "A1 (∥ c)", "relative_intensity": 0, "raman_active": true, "kinetic_energy": "Zn 64%, Ga 24%"}, {"frequency_cm-1": 117, "symmetry": "A2", "relative_intensity": null, "raman_active": true, "kinetic_energy": "Zn 59%, Ga 29%"}, {"frequency_cm-1": 136, "symmetry": "B2 (∥ b)", "relative_intensity": 0, "raman_active": true, "kinetic_energy": "Zn 83%"}, {"frequency_cm-1": 142, "symmetry": "A2", "relative_intensity": null, "raman_active": true, "kinetic_energy": "Zn 80%"}, {"frequency_cm-1": 142, "symmetry": "A1 (∥ c)", "relative_intensity": 0, "raman_active": true, "kinetic_energy": "Zn 57%, Ga 35%"}, {"frequency_cm-1": 154, "symmetry": "A2", "relative_intensity": null, "raman_active": true, "kinetic_energy": "Zn 65%, Ga 28%"}, {"frequency_cm-1": 159, "symmetry": "B1 (∥ a)", "relative_intensity": 0, "raman_active": true, "kinetic_energy": "Ga 50%, Zn 42%"}, {"frequency_cm-1": 163, "symmetry": "A1 (∥ c)", "relative_intensity": 0, "raman_active": true, "kinetic_energy": "Zn 55%, Ga 37%"}, {"frequency_cm-1": 184, "symmetry": "B2 (∥ b)", "relative_intensity": 0, "raman_active": true, "kinetic_energy": "Zn 76%, Ga 20%"}, {"frequency_cm-1": 188, "symmetry": "B1 (∥ a)", "relative_intensity": 0, "raman_active": true, "kinetic_energy": "Zn 78%, Ga 19%"}, {"frequency_cm-1": 205, "symmetry": "A1 (∥ c)", "relative_intensity": 0, "raman_active": true, "kinetic_energy": "Ga 63%, Zn 31%"}, {"frequency_cm-1": 215, "symmetry": "A2", "relative_intensity": null, "raman_active": true, "kinetic_energy": "Ga 81%"}, {"frequency_cm-1": 218, "symmetry": "B2 (∥ b)", "relative_intensity": 0, "raman_active": true, "kinetic_energy": "Ga 76%, Zn 18%"}, {"frequency_cm-1": 242, "symmetry": "B2 (∥ b)", "relative_intensity": 0, "raman_active": true, "kinetic_energy": "Zn 49%, Ga 44%"}, {"frequency_cm-1": 248, "symmetry": "A1 (∥ c)", "relative_intensity": 0, "raman_active": true, "kinetic_energy": "Ga 62%, Zn 31%"}, {"frequency_cm-1": 255, "symmetry": "A2", "relative_intensity": null, "raman_active": true, "kinetic_energy": "Zn 49%, Ga 47%"}, {"frequency_cm-1": 257, "symmetry": "B1 (∥ a)", "relative_intensity": 0, "raman_active": true, "kinetic_energy": "Zn 52%, Ga 45%"}, {"frequency_cm-1": 292, "symmetry": "A2", "relative_intensity": null, "raman_active": true, "kinetic_energy": "Ga 78%, Zn 19%"}, {"frequency_cm-1": 299, "symmetry": "B2 (∥ b)", "relative_intensity": 0, "raman_active": true, "kinetic_energy": "Ga 79%, Zn 18%"}, {"frequency_cm-1": 322, "symmetry": "B1 (∥ a)", "relative_intensity": 0, "raman_active": true, "kinetic_energy": "Ga 86%"}, {"frequency_cm-1": 363, "symmetry": "A1 (∥ c)", "relative_intensity": 64, "raman_active": true, "kinetic_energy": "O 87%"}, {"frequency_cm-1": 405, "symmetry": "B1 (∥ a)", "relative_intensity": 65, "raman_active": true, "kinetic_energy": "O 86%"}, {"frequency_cm-1": 410, "symmetry": "A2", "relative_intensity": null, "raman_active": true, "kinetic_energy": "O 92%"}, {"frequency_cm-1": 413, "symmetry": "B2 (∥ b)", "relative_intensity": 0, "raman_active": true, "kinetic_energy": "O 93%"}, {"frequency_cm-1": 429, "symmetry": "A1 (∥ c)", "relative_intensity": 3, "raman_active": true, "kinetic_energy": "O 87%"}, {"frequency_cm-1": 456, "symmetry": "B2 (∥ b)", "relative_intensity": 100, "raman_active": true, "kinetic_energy": "O 74%"}, {"frequency_cm-1": 465, "symmetry": "A2", "relative_intensity": null, "raman_active": true, "kinetic_energy": "O 91%"}, {"frequency_cm-1": 468, "symmetry": "B1 (∥ a)", "relative_intensity": 1, "raman_active": true, "kinetic_energy": "O 96%"}, {"frequency_cm-1": 487, "symmetry": "A2", "relative_intensity": null, "raman_active": true, "kinetic_energy": "O 75%", "motion": "stretches Ga–O"}, {"frequency_cm-1": 490, "symmetry": "B1 (∥ a)", "relative_intensity": 10, "raman_active": true, "kinetic_energy": "O 71%, N 16%", "motion": "stretches Ga–O"}, {"frequency_cm-1": 501, "symmetry": "B2 (∥ b)", "relative_intensity": 15, "raman_active": true, "kinetic_energy": "O 87%", "motion": "stretches Ga–O"}, {"frequency_cm-1": 528, "symmetry": "A1 (∥ c)", "relative_intensity": 7, "raman_active": true, "kinetic_energy": "O 64%, N 27%", "motion": "stretches Ga–O"}, {"frequency_cm-1": 589, "symmetry": "A2", "relative_intensity": null, "raman_active": true, "kinetic_energy": "N 78%, O 18%"}, {"frequency_cm-1": 589, "symmetry": "A1 (∥ c)", "relative_intensity": 33, "raman_active": true, "kinetic_energy": "N 70%, O 21%", "motion": "stretches Ga–N"}, {"frequency_cm-1": 594, "symmetry": "B1 (∥ a)", "relative_intensity": 7, "raman_active": true, "kinetic_energy": "N 76%, O 20%"}, {"frequency_cm-1": 611, "symmetry": "B1 (∥ a)", "relative_intensity": 48, "raman_active": true, "kinetic_energy": "N 85%", "motion": "stretches Ga–N"}, {"frequency_cm-1": 615, "symmetry": "A1 (∥ c)", "relative_intensity": 33, "raman_active": true, "kinetic_energy": "N 84%", "motion": "stretches Ga–N"}, {"frequency_cm-1": 626, "symmetry": "B2 (∥ b)", "relative_intensity": 3, "raman_active": true, "kinetic_energy": "N 83%"}, {"frequency_cm-1": 653, "symmetry": "A1 (∥ c)", "relative_intensity": 0, "raman_active": true, "kinetic_energy": "N 88%", "motion": "stretches Ga–N"}, {"frequency_cm-1": 653, "symmetry": "B2 (∥ b)", "relative_intensity": 4, "raman_active": true, "kinetic_energy": "N 85%", "motion": "stretches Ga–N"}, {"frequency_cm-1": 662, "symmetry": "A2", "relative_intensity": null, "raman_active": true, "kinetic_energy": "N 93%", "motion": "stretches Ga–N"}, {"frequency_cm-1": 679, "symmetry": "A2", "relative_intensity": null, "raman_active": true, "kinetic_energy": "N 92%", "motion": "stretches Ga–N"}, {"frequency_cm-1": 701, "symmetry": "B2 (∥ b)", "relative_intensity": 0, "raman_active": true, "kinetic_energy": "N 94%", "motion": "stretches Ga–N"}, {"frequency_cm-1": 709, "symmetry": "B1 (∥ a)", "relative_intensity": 0, "raman_active": true, "kinetic_energy": "N 97%", "motion": "stretches Ga–N"}]}, "ground_state": {"method": "r²SCAN", "program": "dft", "energy_above_hull_meV_per_atom": 10, "magnetic_order": "none"}, "notes_on_the_results": {"notes": ["The Born charges, as means over directions and each element's atoms, are 2.11 for Zn, 2.64 for Ga, −2.33 for O and −2.42 for N.", "The remaining notes are on the crystal's structure and ground state.", "The crystal lies 10 meV per atom above another structure of this formula, one from our own calculations in space group P3m1."]}, "run_times": {"this_property": ["r²SCAN DFPT Γ-point phonons, permittivity and Born charges with their ground state (16 atoms, 96 k-points, further k-points of its own for the field's response): 70 s on 16 vCPUs (AMD EPYC)."]}}